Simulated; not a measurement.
{"formula": "Y2Au6Al", "space_group": "P-3m1", "property": "Mössbauer parameters", "of": {"nucleus": "197Au"}, "method": {"name": "r²SCAN", "program": "dft", "known_error": "Those of linear gold(I) were 11 to 38% too small, and those of square-planar gold(III) up to 1.9 mm/s off, most of all where the measured one is near zero."}, "notes": ["Spin–orbit coupling is left out, which can move the gradients at and beside Au. In our tests it moved some heavy elements' by next to nothing, and Bi's in Bi₂Se₃ by over half.", "Where the asymmetry is near 1, the signs and Vzz's axis say little.", "The line was fitted to shifts from −1.47 to +2.45 mm/s, so one outside that range may be further off."], "structure": {"cell": {"a": 6.073, "c": 5.638}, "sites": [["Y", "2d", "1/3", "2/3", 0.1588], ["Au", "6i", 0.178, 0.822, 0.6917], ["Al", "1a", 0, 0, 0]], "relaxed_in": "r²SCAN", "starting_structure": "a calculated one from the Alexandria database"}, "values": {"sites": {"Au": {"isomer_shift_mm_per_s": null, "quadrupole_splitting_mm_per_s": -0.58, "Vzz_1e21_V_per_m2": -4.95, "asymmetry": 0.83, "Vzz_axis": "at 48° to its shortest bond (to Al)"}}}, "ground_state": {"method": "r²SCAN", "program": "dft", "energy_above_hull_meV_per_atom": 57, "magnetic_order": "none"}, "notes_on_the_results": {"notes": ["The parameters are for atoms at rest. Velocities are for the γ ray of 77.3 keV. The splitting has the sign of eQVzz, for the ground level's tabulated quadrupole moment Q of +547 mb (Stone, IAEA, INDC(NDS)-0833, 2021).", "At Au the isomer shift comes out as +4.07 mm/s.", "By Löwdin's projections in the DFT code, Au's d orbitals hold 9.67 electrons, and dxy + dx²−y² − (dxz + dyz)/2 − dz² is −0.01, with z along the axis of Vzz. These counts move charge from anions to cations, so they compare only between sites with like neighbours, and to about 0.03 electron. A positive imbalance makes Vzz more positive, but uneven p orbitals, which aren't counted, often outweigh it.", "The isomer shift is against a source in Pt, from the density at the nucleus by a straight line that is fitted to the measured shifts of 12 sites. It misses those by nearly a fifth of their range, so the shift isn't given as a value."]}, "run_times": {"this_property": ["r²SCAN single point with electric field gradients (9 atoms, 2,880 k-points): 97 s on 4 vCPUs (Intel Xeon).", "r²SCAN single point with electric field gradients on a coarser k-mesh as a check (9 atoms, 1,188 k-points): 27 s on 4 vCPUs (Intel Xeon).", "r²SCAN single point (9 atoms, 576 k-points): 35 s on 4 vCPUs (AMD EPYC).", "Together these used 11 vCPU-minutes."]}}